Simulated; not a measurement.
{"formula": "Ag4IBrCl2", "space_group": "I-4", "property": "orbital make-up of the electronic states", "method": {"name": "r²SCAN+rVV10, with Löwdin's projections of the states", "program": "our DFT code", "known_error": "In our tests on 61 crystals, our DFT code and VASP agreed within 0.05 eV on a centre and 1 point on a share nine times in ten, but another choice of orbitals often changes a share by 10 to 60% of itself, and typically moves a centre by 0.1 eV, or by 0.3 for an early metal's d and 0.7 for a metal's p."}, "notes": ["Our DFT code projects the states on free atoms' orbitals, made orthogonal by Löwdin's method, and our own script averages over energy, so counts and shares are approximate.", "A shell's centre is the mean energy of the middle 80% of its filled states, over all its element's atoms, and its marks are the means around their 10% and 90% points. Its count includes its share of the bonds, so a formally empty shell has one too.", "Energies are from the valence-band top, and states are counted down to −12 eV, or −17 for I 5p, Br 4p and Cl 3p. A shell may have gaps between its marks, so its centre is a mean and needn't be a level. Weight in a distant band can pull a mark far out, and the centre too.", "The shares of the highest filled and the lowest empty state are means over any states that are degenerate with them. Those within 0.3 eV can differ, since a flatter band nearby can outweigh that state.", "These states are calculated without spin–orbit coupling, which would split Br 4p and I 5p.", "The remaining notes are on the crystal's structure and ground state.", "r²SCAN+rVV10 puts Cu's and Ag's filled d levels too high, so such a compound's gap is typically 1 to 2 eV too narrow, and can close."], "caution": "Some of these results are doubtful; see the notes after them.", "structure": {"cell": {"a": 6.012, "c": 12.779}, "sites": [["Ag", "8g", 0.2253, 0.2419, 0.6284], ["I", "2a", 0, 0, 0], ["Br", "2c", 0, 0.5, 0.25], ["Cl", "2b", 0, 0, 0.5], ["Cl", "2d", 0, 0.5, 0.75]], "relaxed_in": "r²SCAN+rVV10", "starting_structure": "a calculated one from the Open Quantum Materials Database"}, "values": {"filled_shells": {"Ag 4d": {"electrons_per_atom": 9.9, "centre_eV": -2.46, "lower_mark_eV": -4.1, "upper_mark_eV": -1.0}, "I 5p": {"electrons_per_atom": 5.4, "centre_eV": -2.38, "lower_mark_eV": -3.9, "upper_mark_eV": -0.4}, "Br 4p": {"electrons_per_atom": 5.6, "centre_eV": -2.96, "lower_mark_eV": -4.2, "upper_mark_eV": -0.7}, "Cl 3p": {"electrons_per_atom": 5.6, "centre_eV": -3.56, "lower_mark_eV": -4.6, "upper_mark_eV": -0.9}}, "shares_within_0.3_eV_of_the_valence_band_top_percent": {"Ag 4d": 43, "I 5p": 24, "Cl 3p": 19, "Br 4p": 13, "the rest": 1}, "shares_within_0.3_eV_of_the_conduction_band_bottom_percent": {"Cl 3p": 2, "I 5p": 2, "Br 4p": 1, "Ag 4d": 1, "the rest": 94}, "shares_of_the_highest_filled_state_percent": {"Ag 4d": 43, "Cl 3p": 23, "I 5p": 22, "Br 4p": 12, "the rest": 1}, "shares_of_the_lowest_empty_state_percent": {"the rest": 100}}, "ground_state": {"method": "r²SCAN+rVV10", "program": "our DFT code", "energy_above_hull_meV_per_atom": 71, "magnetic_order": "none"}, "notes_on_the_results": {"notes": ["The rest of the states lies in shells that aren't named, such as most elements' outer s, or in no orbital, as between the atoms. At the conduction-band bottom it is so large that the named shells are a poor description. Most metals' empty p shells aren't projected on, so their neighbours' counts and shares take in part of that weight."]}, "run_times": {"this_property": ["Our DFT code, r²SCAN+rVV10 single point with density of states (8 atoms, 5×5×5 k-mesh, 10×10×10 k-mesh for the density of states): 49 s on 16 vCPUs (Intel Xeon)."]}}